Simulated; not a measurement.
{"formula": "Li2NiSiO4", "space_group": "Pc", "property": "band gap", "method": {"name": "HSE06, without phonons or spin–orbit coupling", "program": "dft", "known_error": "In our tests on 44 magnetic insulators of 3d metals, HSE06 missed the measured gap, mostly an edge of absorption, by 0.7 eV on average, and was usually too wide."}, "notes": ["Whether the gap is direct is judged in the zone of the magnetic cell, which is twice as large as the crystal's primitive cell and folds its bands.", "Excitations within a partly filled d shell can absorb light far below this gap.", "The remaining notes are on the crystal's structure and ground state.", "r²SCAN+U can choose the wrong magnetic order, or give one to a crystal that really has none."], "structure": {"cell": {"a": 4.848, "b": 5.458, "c": 7.814, "beta": 128.07}, "sites": [["Li", "2a", 0, 0.1494, 0], ["Li", "2a", 0.2516, 0.3226, 0.7526], ["Ni", "2a", 0.7428, 0.3392, 0.2387], ["Si", "2a", 0.4898, 0.1711, 0.501], ["O", "2a", 0.1485, 0.1787, 0.497], ["O", "2a", 0.381, 0.3174, 0.2831], ["O", "2a", 0.5956, 0.1129, 0.0014], ["O", "2a", 0.8174, 0.3087, 0.7225]], "relaxed_in": "r²SCAN+U (U = 2.4 eV on Ni)", "starting_structure": "a calculated one from the Materials Project"}, "values": {"band_gap_eV": 4.52, "gap_type": "direct", "least_direct_gap_eV": 4.52, "sizes_of_the_largest_moments_within_atomic_spheres_μB": {"Ni": 1.68}}, "ground_state": {"method": "r²SCAN+U", "program": "dft", "energy_above_hull_meV_per_atom": 45, "band_gap_eV": 3.43, "magnetic_order": "antiferromagnetic"}, "notes_on_the_results": {"notes": ["The remaining notes are on the crystal's structure and ground state.", "Another structure of this formula, one from the Materials Project in space group Pmn2_1, lies 10 meV per atom below the crystal."]}, "run_times": {"this_property": ["HSE06 single point with band energies (32 atoms, 16 k-points, bands at 2 k-points, spin-polarised): 2.2 min on 16 vCPUs (Intel Xeon)."]}}